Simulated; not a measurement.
{"formula": "Rh2FeSb", "space_group": "I4/mmm", "property": "barrier to an atom's migration", "of": {"atom": "Rh", "mechanism": "vacancy", "path": "the easiest"}, "method": {"name": "r²SCAN in a supercell, on paths from nudged elastic bands in the learned potential PET-OMat", "program": "The DFT code, with UPET 0.3.1 and ASE 3.30 for the paths", "known_error": ""}, "notes": ["The barrier is the least energy, above the lowest form of one isolated vacancy, at which the hops that were found join into an endless path. The energy to make the vacancy, its binding to other defects, and zero-point motion are left out.", "The supercell has 64 atoms and repeats every 10.9 Å, with the crystal's lattice held. The vacancy is neutral, since the crystal is a metal.", "The potential's own figures and the size corrections come from structures that the learned potential PET-OMat relaxed and DFT didn't. The potential was trained on PBE.", "Only hops between Rh's own sites were tried, though in an alloy a path through another element's may be lower.", "Each energy has its own size correction, for the strain between the defect and its periodic copies, which the potential finds in a cell of 256 atoms.", "PET-OMat takes no spins as input, and learned mostly from parallel ones.", "The search follows a limited number of forms and hops, and can miss a lower path.", "Fixed settings of the search for hops, unless a run says otherwise: BFGS relaxes the defect's forms to 0.015 eV/Å or for 150 steps, whichever comes first. Each hop is first relaxed halfway along, in up to 5 of the roomiest ways past the atoms in between. Only hops that may bear on a barrier, and a few more, get a band, by one of those ways. Another way gets one only if its middle lies below that band's top, so a lower way can be missed. A band starts with 5 to 9 images between its ends, and has springs of 1 eV/Å² and the improved tangent. FIRE moves it to 0.3 eV/Å or for 25 steps, and then, with its top image climbing and looser limits for the others, to 0.04 eV/Å or for 80 steps. A band that passes a resting place is split there. A top image that hasn't settled is then moved on its own, by BFGS. A hop is given up if its ends relax to other places, if over 0.12 eV/Å is left on its top image, or if an atom jumps over 2.2 Å between images. In a larger cell BFGS relaxes each form and saddle to 0.01 eV/Å or for 110 steps, with a saddle kept from moving along its unstable mode, or along its band if none is found. It counts as lost there if its fastest atom's distance to one of its 4 nearest neighbours changes by over 0.3 Å. Any band still running 120 minutes into the search is stopped, and so is any relaxation at 180 minutes.", "Fixed settings of the denser bands in PET-OMat: up to 12 hops that still have no saddle, and may decide the easiest path or the barrier that was asked for, get such bands from two starts, and keep the lower. Those have 7 to 35 images between their ends, whatever number the run has set, and springs of 5 eV/Å². FIRE moves them whole for up to 250 steps, and only then do their top images climb, by BFGS. They are given up 220 minutes into the search, and in this potential the search's other two limits on time are 180 minutes longer than usual.", "Fixed settings of DFT's correction of a hop: it takes up to 10 quasi-Newton steps, which start from the potential's force constants and move no atom over 0.2 Å. They end once the next is predicted to change the energy by under 0.02 eV, or 0.06 after the last that is allowed, and that change is added. A saddle whose first forces reach 0.15 eV/Å (rms) is also tested by a step off it, if any step is left.", "The values leave out spin–orbit coupling.", "The remaining notes are on the crystal's structure and ground state.", "r²SCAN puts the magnetic metals Cr, Fe and Co too low in energy beside many of their compounds, so one that has been made can seem unstable, most of all where that element is among its competing phases.", "r²SCAN can give a metal moments that are too large, or that the real one lacks, and can choose the wrong order."], "structure": {"cell": {"a": 4.029, "c": 7.327}, "sites": [["Rh", "4d", 0, 0.5, 0.25], ["Fe", "2a", 0, 0, 0], ["Sb", "2b", 0, 0, 0.5]], "relaxed_in": "r²SCAN", "starting_structure": "a calculated one from the Materials Cloud three-dimensional crystals database, as copied in the data set Massive Atomic Diversity"}, "values": {"barrier_eV": 2.08, "path_crosses_the_crystal": "in the ab plane", "hops_calculated_in_DFT": [{"between": "two Rh sites", "length_Å": 2.85, "direction": "along ⟨110⟩", "saddle_above_the_lowest_form_eV": 2.08}], "neighbours_of_the_moving_atom": {"at_the_limiting_saddle": "2 Fe at 2.50 Å and 2 Sb at 2.56 Å", "nearest_other_atom_there": "Rh at 3.09 Å", "nearest_Fe_there_had_they_not_moved": "2.32 Å", "nearest_Fe_when_it_is_on_its_lattice_site": "4 at 2.72 Å"}, "size_correction_in_the_barrier_eV": 0.14, "by_the_learned_potential_alone": {"barrier_eV": 1.68, "energies_along_the_limiting_hop_without_size_correction_eV": [0.0, 0.38, 1.12, 1.54, 1.1, 0.36, 0.0], "limiting_hop_bows_by_Å": 0.0}}, "ground_state": {"method": "r²SCAN", "program": "dft", "energy_above_hull_meV_per_atom": 115, "magnetic_order": "ferromagnetic"}, "notes_on_the_results": {"notes": ["The supercell's net moment is 60.7 μB with the vacancy at rest, and 58.5 at the saddle, where the moving Rh has 0.5. Each was started from one pattern of spins, and other states of the spins or orbitals, which weren't searched, could shift the barrier.", "On the potential's vacancy and saddle, r²SCAN found forces of 0.18 eV/Å (rms). Relaxing them in r²SCAN moved atoms by up to 0.13 Å. That took 2 steps for the vacancy and 1 step for the saddle.", "Of 4 candidate hops, the potential has a finished band for 3. With no correction for the cell's size, it has the limiting hop's top at 1.54 eV. The lowest hops that this calculation left to the potential are one of 3.66 Å along c, with its top at 2.89 eV; one of 4.64 Å along ⟨111⟩, at 4.06 eV. Those with no finished band include one of 4.03 Å along a, whose roughly relaxed middle lies at 4.46 eV.", "No barrier is given for all three directions, since the lowest path that was found between Rh's own sites needs a hop of 3.66 Å, while Fe's lie 2.72 Å from them, so that a cycle of jumps through those, which isn't tried, may be lower.", "In the supercell the potential has 1.54 eV for the saddle that limits its own easiest path, and on the same structures, with no atom moved, a second potential, MACE-MPA-0, has 1.36 eV."]}, "run_times": {"this_property": ["The learned potential PET-OMat, relaxations and nudged elastic bands for a vacancy's hops, then single points of the smaller cell in MACE-MPA-0 (63 atoms, at least 3 paths, minima and saddles relaxed again with 255 atoms): 5.8 min on 16 vCPUs (AMD EPYC).", "The learned potential PET-OMat, finite-difference Hessian to precondition DFT's steps, 2 runs (63 atoms): 29 to 33 s each on 4 vCPUs (AMD EPYC).", "r²SCAN single point, 5 runs (63 atoms, 75 k-points, spin-polarised): 1.7 to 3.9 min each on 16 vCPUs (AMD EPYC), summing to 13 min.", "Together these used 5.1 vCPU-hours."]}}